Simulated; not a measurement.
{"formula": "Cs3KS4", "space_group": "Immm", "property": "Bader charges", "method": {"name": "r²SCAN+rVV10, with Bader's analysis of the density", "program": "our DFT code", "known_error": "In our tests on over 100 crystals, our DFT code's and VASP's mean charges of an element differed by 0.01 e in the median, and by about 0.3 e at most, in perchlorates, where our DFT code's match a calculation with all the electrons."}, "notes": ["A Bader charge is not an oxidation state: in a salt it's usually smaller, and in an alloy it also counts how the atoms share the space.", "Our own script averages the atoms' charges, and gives any maximum of the density on a bond between two like atoms of a non-metal or metalloid to those atoms.", "The remaining notes are on the crystal's structure and ground state.", "The gap in r²SCAN+rVV10 is typically 20 to 30% too narrow, by our tests."], "values": {"mean_charges_e": {"Cs": 0.78, "K": 0.8, "S": -0.79}, "mean_basin_volumes_Å3": {"Cs": 39.6, "K": 22.2, "S": 34.8}}, "structure": {"cell": {"a": 5.083, "b": 6.14, "c": 18.793}, "sites": [["Cs", "2a", 0, 0, 0], ["Cs", "4j", 0.5, 0, 0.298], ["K", "2c", 0.5, 0.5, 0], ["S", "8l", 0, 0.3281, 0.3774]], "relaxed_in": "r²SCAN+rVV10", "starting_structure": "a calculated one from the Alexandria database"}, "ground_state": {"method": "r²SCAN+rVV10", "program": "our DFT code", "energy_above_hull_meV_per_atom": 59, "magnetic_order": "none"}, "notes_on_the_results": {"notes": ["The basins leave out 4% of the cell, where the density is under 0.001 electrons per bohr³."]}, "run_times": {"this_property": ["Our DFT code, r²SCAN+rVV10 single point with Bader charges (8 atoms, 120 k-points): 38 s on 4 vCPUs (Intel Xeon)."]}}